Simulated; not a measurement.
{"formula": "K2SO4", "space_group": "Pnma", "property": "the elastic constants, and the bulk, shear and Young's moduli", "method": {"name": "small strains, starting from the crystal as relaxed in optB88-vdW", "program": "VASP 6.6.1", "run_in": "optB88-vdW", "as_run": ["VASP strained the relaxed crystal, in optB88-vdW."], "in_general": "The cell is strained slightly along each independent direction, its atoms are relaxed, and the elastic constants are read from the stresses, in the ground state's own method and magnetic order. The moduli are Hill's means for a dense polycrystal at 0 K. They say how a perfect crystal gives at first, and nothing of when it yields or breaks. Our DFT code, VASP or ABINIT gives the forces and stresses, and our own scripts fit the constants to them. Outside our DFT code they also relax the atoms, and they correct VASP's stress for its cutoff."}, "notes": ["VASP strained the relaxed crystal, in optB88-vdW."], "values": {"bulk_modulus_in_GPa": 36, "shear_modulus_in_GPa": 20, "Young's_modulus_in_GPa": 50}, "structure": {"cell": {"a": 7.441, "b": 5.733, "c": 10.029}, "sites": [["K", "4c", 0.012, 0.25, 0.2016], ["K", "4c", 0.3298, 0.25, 0.9102], ["S", "4c", 0.2673, 0.25, 0.5797], ["O", "4c", 0.2005, 0.25, 0.4382], ["O", "4c", 0.4677, 0.25, 0.5833], ["O", "8d", 0.1967, 0.0366, 0.6486]], "relaxed_in": "optB88-vdW", "starting_structure": "a measured one from the Crystallography Open Database"}, "notes_on_the_results": {"notes": ["Elastic constants in GPa (atoms relaxed under strains of about 1%, x along a and y in the plane of a and b): C₁₁ = 69.0, C₁₂ = 23.8, C₁₃ = 22.3, C₂₂ = 59.5, C₂₃ = 20.7, C₃₃ = 65.1, C₄₄ = 14.3, C₅₅ = 22.0, C₆₆ = 21.6.", "A polycrystal, by Hill's mean: bulk modulus 36.3 GPa, shear modulus 19.8 GPa, Young's modulus 50.2 GPa, Poisson's ratio 0.27."]}, "run_times": {"this_calculation": ["The learned potential PET-OMat, finite-difference Hessian to precondition DFT's relaxation, 7 runs (28 atoms): 11 to 12 s each on 4 vCPUs (Intel Xeon), summing to 82 s.", "VASP, optB88-vdW relaxation in a fixed cell for the elastic constants, 7 runs (28 atoms, 54 k-points): from 2.5 min (2 steps) to 21 min (3 steps) on 32 vCPUs, summing to 85 min.", "Together these used 45 vCPU-hours."]}}